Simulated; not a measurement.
{"formula": "Ti", "space_group": "P6_3/mmc", "property": "relaxed structure and ground state", "method": {"name": "vdW-DF-cx", "program": "VASP 6.6.1", "in_general": "The crystal is relaxed with density functional theory in VASP, a plane-wave PAW code, using vdW-DF-cx, a nonlocal van der Waals functional, with spin. DFT starts from a learned potential's guess (PET-MAD or PET-OMat) where that lies near the starting structure, and from the starting structure too where the guess goes far. A few collinear magnetic orders are tried wherever a moment survives, and the relaxation keeps the starting symmetry unless such an order lowers it. All this is at 0 K, for perfectly ordered crystals, without zero-point energy, spin–orbit coupling or a Hubbard U. VASP gives the energies, forces and stresses, and our own optimiser moves the atoms and the cell, with the stress corrected for the finite cutoff."}, "values": {"volume_Å3_per_atom": 16.76, "density_g_per_cm3": 4.74, "formation_energy_eV_per_atom": 0.014, "band_gap_eV": 0.0, "magnetic_order": "none"}, "structure": {"cell": {"a": 2.903, "c": 4.595}, "sites": [["Ti", "2c", "1/3", "2/3", 0.25]], "relaxed_in": "vdW-DF-cx", "starting_structure": "a measured one from the Crystallography Open Database", "before_relaxation": {"space_group": "P6_3/mmc", "cell": {"a": 2.95, "c": 4.686}, "sites": [["Ti", "2c", "1/3", "2/3", 0.25]]}}, "measured": ["Measured at an unlisted temperature: a = 2.950 Å and c = 4.686 Å (Acta Geologica Sinica 87, 1275, 2013; COD 9017383). The relaxed volume is 5.0% smaller."], "notes_on_the_results": {"notes": ["Relaxed Ti: space group P6_3/mmc, 2 atoms in the primitive cell, 16.76 Å³ per atom, 4.74 g/cm³", "Neighbours: Ti has 12 Ti (6 at 2.84 and 6 at 2.90 Å) [anticuboctahedron].", "Formation energy: 0.014 eV per atom, from ω-Ti (space group P6/mmm; vdW-DF-cx puts this form 14 meV per atom lower than hcp Ti).", "Magnetism: no moments. No lower state came from starting with parallel or opposed spins.", "Band gap (vdW-DF-cx): none, so it is a metal. The density of states at the Fermi level, averaged over about 0.1 eV, is 0.94 per eV per atom."]}, "run_times": {"this_calculation": ["VASP, vdW-DF-cx single point, 7 runs (light settings): from 11 s (2 atoms, 1,352 k-points) to 74 s (4 atoms, 784 k-points, spin-polarised) on 16 vCPUs, summing to 3.9 min.", "The learned potential PET-OMat, finite-difference Hessian to precondition DFT's relaxation, 2 runs (2 atoms): 10 to 11 s each on 4 vCPUs (Intel Xeon).", "VASP, vdW-DF-cx relaxation, 2 runs (2 atoms, 3 steps): 50 s (3,888 k-points) and 55 s (1,764 k-points) on 16 vCPUs.", "VASP, vdW-DF-cx single point with band energies (2 atoms, 1,764 k-points, bands at 259 k-points): 42 s on 16 vCPUs (Intel Xeon).", "Together these used 1.7 vCPU-hours."]}}